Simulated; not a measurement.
{"formula": "CuMg(SO4)2", "space_group": "P2_1/c", "property": "magnetic ground state among collinear orders", "method": {"name": "r²SCAN", "program": "dft", "known_error": "On insulators without a U in our tests, it told rightly whether a magnet has a net moment or is an antiferromagnet in 124 of 135, missed measured ordered moments by 0.4 μB on average, and gave an order to 9 of 22 that really have none. Its competing phases and elements may have used one too. Put on one zero, their energies agreed within 0.13 meV per atom in nine of ten, but about one magnetic run in fifty ended in another state."}, "notes": ["The moments are spins alone, and a site's is that within a sphere whose radius is about 0.4 of its atom's shortest bond.", "A label such as O2 counts that element's sites, in the structure's order."], "caution": "Some of these results are doubtful; see the notes after them.", "values": {"magnetic_order": "antiferromagnetic", "kind_of_order_is_decided_in_this_method": true, "net_moment_μB_per_formula_unit": 0.0, "site_moments_μB": {"Cu": [0.71, -0.71], "O2": [0.05, -0.05], "O3": [0.03, -0.03]}, "list_of_orders": [{"order": "the ground state's order (spins opposed in none of the Cu–Cu pairs at 4.89 Å, all at 5.77 Å and none at 6.78 Å)", "energy_meV_per_magnetic_atom": -9.5}, {"order": "spins opposed in all of the Cu–Cu pairs at 4.89 Å, all at 5.77 Å and all at 6.78 Å", "energy_meV_per_magnetic_atom": -9.4}, {"order": "spins opposed in none of the Cu–Cu pairs at 4.89 Å, half at 5.77 Å and all at 6.78 Å", "energy_meV_per_magnetic_atom": -4.9}, {"order": "spins opposed in none of the Cu–Cu pairs at 4.89 Å, half at 5.77 Å and none at 6.78 Å", "energy_meV_per_magnetic_atom": -4.8}, {"order": "parallel spins", "energy_meV_per_magnetic_atom": 0}]}, "structure": {"cell": {"a": 4.889, "b": 8.413, "c": 7.909, "beta": 121.6}, "sites": [["Cu", "2a", 0, 0, 0], ["Mg", "2d", 0.5, 0, 0.5], ["S", "4e", 0.1845, 0.1826, 0.7261], ["O", "4e", 0.1268, 0.6389, 0.9448], ["O", "4e", 0.191, 0.1376, 0.2441], ["O", "4e", 0.2373, 0.1206, 0.9156], ["O", "4e", 0.4502, 0.1301, 0.7047]], "relaxed_in": "r²SCAN", "starting_structure": "a calculated one from the Open Quantum Materials Database"}, "ground_state": {"method": "r²SCAN", "program": "dft", "energy_above_hull_meV_per_atom": 0}, "notes_on_the_results": {"notes": ["By their coarse meshes of k-points, the list's energies can be several meV off.", "Spins are parallel out to 4.89 Å, and opposed in all of the Cu–Cu pairs at 5.77 Å and in all at 6.08 Å. The spins form alternating (010) layers, 4.2 Å apart.", "This is the lowest state found from nine collinear starts. The list's distances and energies, per Cu, are from rougher runs with fewer k-points, on the structure relaxed from parallel spins. With the full k-points, and relaxed only where that promised a gain, this state lies 9.5 meV per Cu below parallel spins. Relaxing this order promised next to no gain, so its structure is the one to which the parallel start relaxed. The list leaves out further states, from −4.7 up.", "Without a U, the gap in r²SCAN of a compound with moments on an open d shell can be several times too narrow."]}}